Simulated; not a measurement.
{"subject": "A step of wet etching: the Si–F bond of Si(SiH₃)₃–F, attacked in water by water, helped by HF, with 3 further water molecules", "context": "The cluster is a free molecule that stands for one site of silicon after a halogen's etch, with no lattice to hold it. The etchant is met in dilute HF. Clusters and etchants are crossed systematically, so this needn't be a workable etch, and one step's rate isn't a film's etch rate.", "cluster_smiles": "[SiH3][Si:1]([SiH3])([SiH3])[F:2]", "etchant_smiles": "[OH2:3].F", "numbered_atoms": "1 is the centre, 2 leaves it, and 3 or an atom like it attacks. Protons on N, O, S and halogens are free to move, so the names are of the starting forms.", "total_charge": 0, "method": {"search": "A learned potential (OrbMol-v2), with a correction for the solvent that we fitted to DFT, searched at random for the complexes, intermediates and saddles, with protons passing directly or by way of the other molecules. It kept only paths on which the named etchant breaks the named bond, though a water may bind the centre too, and which leave the cluster's other bonds whole. So an attack by another of the molecules, on another bond or on a capping group may be faster. Most of that search ran on a quicker network that we taught to copy the potential, which then refined the lowest. All structures are closed shells, so no path by way of radicals, or of the solid's own electrons and holes, was searched.", "structures_and_vibrations": "B3LYP-D4 in PySCF, in a C-PCM continuum of water with SMD's radii (but at least 2 Å for metals), then converged the lowest candidates, followed each saddle downhill to both its ends by relaxations in short steps, and gave the vibrations, by differences of its forces. Its basis is def2-SVP on H to F, and def2-TZVP on heavier atoms without the main groups' f functions, with diffuse functions on N, chalcogens and halogens. Every structure, vibration and energy here is from DFT or beyond. ", "energies": "Final energies are single points by PySCF, in the def2-TZVPD basis with density fitting, in SMD's continuum of water at 25 °C, with SMD18's radii for Br and I and at least 2 Å for each metal. Elements past Kr have def2's scalar-relativistic core potentials, and there is no other relativity, no spin–orbit coupling and no counterpoise correction. The second continuum is C-PCM, with 1.2 times the van der Waals radii (1.32 Å for H, and at least 2.4 Å for metals) and no surface tensions. The values in a vacuum are on the same structures. There most ions with two or more negative charges don't bind their last electrons, which only the basis holds in. CCSD(T) is a composite estimate of its basis limit in a vacuum, with ωB97M-V's solvation energy added: Hartree–Fock in quadruple zeta, MP2's correlation extrapolated from triple and quadruple zeta (both by PySCF), and Psi4's DLPNO-CCSD(T) less its local MP2 in triple zeta, with its normal cut-offs, but for a tight one on pairs and looser ones on triples. The bases are jun-cc-pV(n+d)Z for H, B to F and Al to Cl, cc-pwCVnZ for the d block, and aug-cc-pwCVnZ less its highest diffuse shell for the heavier p block, with core potentials from Cu on. The d block's outer cores and the heavier p block's d shells are correlated, and other cores are frozen. On 14 small reactions of ours, the local approximation was 0.014 eV (0.6% of their mean size) from canonical CCSD(T) on average, and at most 0.04 eV (3%), and bound every complex a little too weakly.", "charges_and_bond_orders": "Charges, Wiberg's bond orders (both in intrinsic atomic orbitals) and frontier levels are ωB97M-V's in SMD. Atoms are numbered by their lines in that point's own structure, and angles are in degrees.", "free_energies": "A free energy adds to each method's energy the zero-point and thermal terms of a rigid rotor and harmonic oscillator, with Grimme's free-rotor entropy for soft modes, at 1 mol/L. Each state is the lowest arrangement that was found for it, with no symmetry number or entropy of conformers, so values are for one bond. Changes of conformer and of hydrogen bonds, the moves of protons away from an intermediate's centre or within the reactants' and products' complexes, and a metal's uptake of water are all taken to be fast.", "barriers_and_rates": "The barrier is the largest rise in free energy along the path, from the separate reactants, their complex, or any intermediate that is reached before that rise's top. B3LYP-D4, with estimated thermal terms, judges which minima off the path are so reached. But where such a minimum seemed deep enough to raise the barrier, and its way in lay within about 30 kJ/mol of that top, ωB97M-V at 25 °C settles it for all methods. Every method's barrier is along the path that is lowest by ωB97M-V, which needn't be its own lowest. Rates are Eyring's, with no tunnelling or recrossing. The continuum is that of pure water at 25 °C at every temperature, which is a rough stand-in for a hot or concentrated bath, and its own entropy is counted in the energy. Bringing molecules together costs a gas's entropy here, so a barrier from the separate reactants probably grows too fast with temperature, by roughly 15 kJ/mol in 100 K, and these rates give no reliable activation energy."}, "known_errors": "These calculations missed their check against measurements, in every method. On 31 measured rates of molecules in water, ωB97M-V's barriers are 13 kJ/mol (17%) off on average, which is over a hundredfold in rate. It orders 49 of 53 clearly different pairs of molecules' rates rightly, but its differences are about as far off as the measured ones are large. Against 19 etch rates of Si, Ge and their compounds, each taken as one site's barrier, it's 27 kJ/mol (30%) off, and orders only 16 of 21 clear pairs rightly, so it doesn't predict selectivities. Its 22 activation energies are 30 kJ/mol (51%) too low on average. No molecule tested an oxidation, fluoride's attack on Si, or any bond of Si or Ge but Si–O, and nothing tested HfO₂, ZrO₂, a low-k film or any III–V compound but AlN. Water's own path also runs in such a bath, so a barrier above water's doesn't mean that this etchant slows the step. In our own tests, three new searches in place of the one, with an earlier and less thorough way of following them up, moved 102 barriers by 4 kJ/mol (6%) on average, 13 of them by over 10, and by at most 26. Converging and vibrating the structures again in a triple-zeta basis on every atom moved 21 smaller cases' barriers by 1.2 kJ/mol (1.4%) on average, and by at most 4. The forces leave out the grid's response. Adding it, on a finer grid, moved 34 structures' free energies by 0.3 kJ/mol on average (0.4% of a typical barrier), and by at most 3.", "separate_reactants": {"about": "The zero of every level is the cluster alone at 1 mol/L, and the etchant together with its waters at 1 mol/L, each in the continuum.", "cluster": {"centre": "Si2", "centre's_charge": 0.55, "centre's_neighbours": [{"atoms": "Si2–F1", "group": "F, which leaves", "length_ang": 1.655, "bond_order": 0.59, "charge": -0.59, "hydrogen_bonds_accepted": 0}, {"atoms": "Si2–Si3", "group": "SiH₃", "length_ang": 2.353, "bond_order": 0.97, "charge": 0.38, "angle_from_the_leaving_atom": 108}, {"atoms": "Si2–Si4", "group": "SiH₃", "length_ang": 2.353, "bond_order": 0.97, "charge": 0.38, "angle_from_the_leaving_atom": 108}, {"atoms": "Si2–Si5", "group": "SiH₃", "length_ang": 2.353, "bond_order": 0.97, "charge": 0.38, "angle_from_the_leaving_atom": 108}], "highest_filled_eV": -9.659, "lowest_empty_eV": 0.557}, "etchant_with_its_waters": {"molecules": "HF + 4 H₂O", "highest_filled_eV": -11.544, "imaginary_modes_counted_as_real_per_cm": ["13i"]}}, "mechanism": "associative: the centre takes a new group, and the bond breaks afterwards", "lowest_path_found": [{"point": "the reactants' complex", "molecules": "Si₄H₉F + HF + 4 H₂O", "free_energy_at_25_C_kJ_per_mol": {"ωB97M-V": 26.3, "PBE0-D3(BJ)": 30.5, "r²SCAN-D4": 29.2, "LC-ωPBE-D3(BJ)": 27.4, "CCSD(T)": 34.6, "ωB97M-V in C-PCM": 33.3}, "energy_without_thermal_terms_by_ωB97M-V_kJ_per_mol": -36.1, "centre": "Si2", "centre's_charge": 0.54, "centre's_neighbours": [{"atoms": "Si2–F5", "group": "F, which leaves", "length_ang": 1.672, "bond_order": 0.55, "charge": -0.61, "hydrogen_bonds_accepted": 0}, {"atoms": "Si2–Si1", "group": "SiH₃", "length_ang": 2.355, "bond_order": 0.97, "charge": 0.39, "angle_from_the_leaving_atom": 104}, {"atoms": "Si2–Si3", "group": "SiH₃", "length_ang": 2.354, "bond_order": 0.97, "charge": 0.39, "angle_from_the_leaving_atom": 105}, {"atoms": "Si2–Si4", "group": "SiH₃", "length_ang": 2.356, "bond_order": 0.97, "charge": 0.38, "angle_from_the_leaving_atom": 104}]}, {"point": "held point 1", "what": "No lower saddle was found for this part, in which Si2–O8 forms. In its place this is the structure relaxed with Si2–O8 held apart, from which DFT falls to the bonded side when it's let go.", "force_left_on_that_bond_eV_per_ang": 0.1, "free_energy_at_25_C_kJ_per_mol": {"ωB97M-V": 58.5, "PBE0-D3(BJ)": 65.8, "r²SCAN-D4": 68.5, "LC-ωPBE-D3(BJ)": 62.8, "CCSD(T)": 56.5, "ωB97M-V in C-PCM": 67.2}, "energy_without_thermal_terms_by_ωB97M-V_kJ_per_mol": 10.5, "centre": "Si2", "centre's_charge": 0.51, "centre's_neighbours": [{"atoms": "Si2–F5", "group": "F, which leaves", "length_ang": 1.684, "bond_order": 0.55, "charge": -0.56, "hydrogen_bonds_accepted": 1}, {"atoms": "Si2–Si1", "group": "SiH₃", "length_ang": 2.353, "bond_order": 0.97, "charge": 0.4, "angle_from_the_leaving_atom": 106}, {"atoms": "Si2–Si3", "group": "SiH₃", "length_ang": 2.357, "bond_order": 0.97, "charge": 0.4, "angle_from_the_leaving_atom": 105}, {"atoms": "Si2–Si4", "group": "SiH₃", "length_ang": 2.362, "bond_order": 0.97, "charge": 0.4, "angle_from_the_leaving_atom": 105}, {"atoms": "Si2–O8", "group": "OH₂", "length_ang": 3.767, "bond_order": 0, "charge": -0.85, "hydrogen_bonds_accepted": 0, "angle_from_the_leaving_atom": 169}]}, {"point": "intermediate 1", "what": "an adduct", "molecules": "Si₄H₁₁OF + HF + 3 H₂O", "free_energy_at_25_C_kJ_per_mol": {"ωB97M-V": 44.1, "PBE0-D3(BJ)": 54.9, "r²SCAN-D4": 56.0, "LC-ωPBE-D3(BJ)": 49.1, "CCSD(T)": 51.0, "ωB97M-V in C-PCM": 48.4}, "energy_without_thermal_terms_by_ωB97M-V_kJ_per_mol": -12.0, "centre": "Si2", "centre's_charge": 0.49, "centre's_neighbours": [{"atoms": "Si2–F5", "group": "F, which leaves", "length_ang": 1.75, "bond_order": 0.45, "charge": -0.59, "hydrogen_bonds_accepted": 1}, {"atoms": "Si2–Si1", "group": "SiH₃", "length_ang": 2.348, "bond_order": 0.97, "charge": 0.4, "angle_from_the_leaving_atom": 99}, {"atoms": "Si2–Si3", "group": "SiH₃", "length_ang": 2.346, "bond_order": 0.97, "charge": 0.4, "angle_from_the_leaving_atom": 98}, {"atoms": "Si2–Si4", "group": "SiH₃", "length_ang": 2.349, "bond_order": 0.97, "charge": 0.4, "angle_from_the_leaving_atom": 99}, {"atoms": "Si2–O8", "group": "OH₂", "length_ang": 2.345, "bond_order": 0.2, "charge": -0.76, "hydrogen_bonds_accepted": 0, "angle_from_the_leaving_atom": 179}]}, {"point": "saddle 1", "what": "Between the two ends of its descents, Si2–F5 breaks and H23 moves from O8 to O10.", "unstable_mode_per_cm": "385i", "that_mode_mostly_changes": ["O8–H23", "O10–H23"], "free_energy_at_25_C_kJ_per_mol": {"ωB97M-V": 68.3, "PBE0-D3(BJ)": 72.1, "r²SCAN-D4": 66.6, "LC-ωPBE-D3(BJ)": 66.2, "CCSD(T)": 88.1, "ωB97M-V in C-PCM": 80.1}, "energy_without_thermal_terms_by_ωB97M-V_kJ_per_mol": 12.1, "centre": "Si2", "centre's_charge": 0.47, "centre's_neighbours": [{"atoms": "Si2–F5", "group": "F, which leaves", "length_ang": 2.173, "bond_order": 0.2, "charge": -0.62, "hydrogen_bonds_accepted": 1}, {"atoms": "Si2–Si1", "group": "SiH₃", "length_ang": 2.344, "bond_order": 0.97, "charge": 0.41, "angle_from_the_leaving_atom": 81}, {"atoms": "Si2–Si3", "group": "SiH₃", "length_ang": 2.347, "bond_order": 0.97, "charge": 0.39, "angle_from_the_leaving_atom": 81}, {"atoms": "Si2–Si4", "group": "SiH₃", "length_ang": 2.343, "bond_order": 0.97, "charge": 0.41, "angle_from_the_leaving_atom": 81}, {"atoms": "Si2–O8", "group": "OH", "length_ang": 1.82, "bond_order": 0.52, "charge": -0.8, "hydrogen_bonds_accepted": 1, "angle_from_the_leaving_atom": 177}], "other_changing_bonds": [{"atoms": "O8–H23", "length_ang": 1.267, "bond_order": 0.37}, {"atoms": "O10–H23", "length_ang": 1.155, "bond_order": 0.47}]}, {"point": "the products' complex", "molecules": "Si₄H₁₀O + 2 HF + 3 H₂O", "free_energy_at_25_C_kJ_per_mol": {"ωB97M-V": 38.7, "PBE0-D3(BJ)": 28.5, "r²SCAN-D4": 29.1, "LC-ωPBE-D3(BJ)": 32.1, "CCSD(T)": 44.8, "ωB97M-V in C-PCM": 46.5}, "energy_without_thermal_terms_by_ωB97M-V_kJ_per_mol": -11.7, "centre": "Si2", "centre's_charge": 0.49, "centre's_neighbours": [{"atoms": "Si2–F5", "group": "FH, which leaves", "length_ang": 3.655, "bond_order": 0, "charge": -0.57, "hydrogen_bonds_accepted": 1}, {"atoms": "Si2–Si1", "group": "SiH₃", "length_ang": 2.348, "bond_order": 0.97, "charge": 0.39}, {"atoms": "Si2–Si3", "group": "SiH₃", "length_ang": 2.356, "bond_order": 0.95, "charge": 0.35}, {"atoms": "Si2–Si4", "group": "SiH₃", "length_ang": 2.354, "bond_order": 0.96, "charge": 0.38}, {"atoms": "Si2–O9", "group": "OH", "length_ang": 1.686, "bond_order": 0.73, "charge": -0.87, "hydrogen_bonds_accepted": 1}], "imaginary_modes_counted_as_real_per_cm": ["12i"]}], "barrier": {"at_25_C_kJ_per_mol": {"ωB97M-V": 68.3, "PBE0-D3(BJ)": 72.1, "r²SCAN-D4": 68.5, "LC-ωPBE-D3(BJ)": 66.2, "CCSD(T)": 88.1, "ωB97M-V in C-PCM": 80.1}, "range_over_the_methods_kJ_per_mol": 21.9, "that_range_as_percent_of_ωB97M-V's_barrier": 32, "by_ωB97M-V_it_runs": "from the separate reactants to saddle 1", "its_parts_by_ωB97M-V_kJ_per_mol": {"energy_in_a_vacuum": 47.9, "the_continuum": -35.9, "zero_point_energy": -0.6, "thermal_enthalpy": -1.3, "minus_T_times_entropy": 58.1}, "the_same_rise_by_the_structures'_B3LYP-D4_kJ_per_mol": 75.6}, "rates": [{"celsius": 25, "barrier_by_ωB97M-V_kJ_per_mol": 68.3, "log10_of_the_rate_per_second_with_1_mol_per_L_of_etchant": {"ωB97M-V": 0.8, "PBE0-D3(BJ)": 0.2, "r²SCAN-D4": 0.8, "LC-ωPBE-D3(BJ)": 1.2, "CCSD(T)": -2.6, "ωB97M-V in C-PCM": -1.2}, "log10_of_the_dilute_rate_constant_from_the_separate_reactants_by_ωB97M-V_L_per_mol_s": 0.8}, {"celsius": 80, "barrier_by_ωB97M-V_kJ_per_mol": 79.3, "log10_of_the_rate_per_second_with_1_mol_per_L_of_etchant": {"ωB97M-V": 1.1, "PBE0-D3(BJ)": 0.6, "r²SCAN-D4": 1.4, "LC-ωPBE-D3(BJ)": 1.5, "CCSD(T)": -1.8, "ωB97M-V in C-PCM": -0.6}}], "another_path": {"mechanism": "direct: no adduct of the new group was found to lie on the path", "points": ["the reactants' complex", {"point": "saddle 2", "what": "Between the two ends of its descents, Si2–O8 forms, Si2–F5 breaks, H20 moves from O6 to F5, H22 moves from F7 to O10, H24 moves from O8 to F7, H25 moves from O9 to O6 and H26 moves from O10 to O9.", "unstable_mode_per_cm": "100i", "that_mode_mostly_changes": ["F7–H24", "O8–H24", "Si2–O8", "F7–H22", "Si2–F5"], "free_energy_at_25_C_kJ_per_mol": {"ωB97M-V": 73.8, "PBE0-D3(BJ)": 76.6, "r²SCAN-D4": 69.3, "LC-ωPBE-D3(BJ)": 70.0, "CCSD(T)": 96.9, "ωB97M-V in C-PCM": 88.7}, "energy_without_thermal_terms_by_ωB97M-V_kJ_per_mol": 11.5, "centre": "Si2", "centre's_charge": 0.5, "centre's_neighbours": [{"atoms": "Si2–F5", "group": "F, which leaves", "length_ang": 1.916, "bond_order": 0.32, "charge": -0.62, "hydrogen_bonds_accepted": 1}, {"atoms": "Si2–Si1", "group": "SiH₃", "length_ang": 2.352, "bond_order": 0.96, "charge": 0.39, "angle_from_the_leaving_atom": 90}, {"atoms": "Si2–Si3", "group": "SiH₃", "length_ang": 2.346, "bond_order": 0.97, "charge": 0.4, "angle_from_the_leaving_atom": 87}, {"atoms": "Si2–Si4", "group": "SiH₃", "length_ang": 2.352, "bond_order": 0.96, "charge": 0.38, "angle_from_the_leaving_atom": 86}, {"atoms": "Si2–O8", "group": "OH₂", "length_ang": 1.926, "bond_order": 0.42, "charge": -0.78, "hydrogen_bonds_accepted": 0, "angle_from_the_leaving_atom": 178}], "other_changing_bonds": [{"atoms": "O6–H20", "length_ang": 1.021, "bond_order": 0.66}, {"atoms": "O6–H25", "length_ang": 1.093, "bond_order": 0.54}, {"atoms": "F7–H22", "length_ang": 1.647, "bond_order": 0.11}, {"atoms": "F7–H24", "length_ang": 1.185, "bond_order": 0.36}, {"atoms": "O8–H24", "length_ang": 1.164, "bond_order": 0.47}, {"atoms": "O9–H25", "length_ang": 1.364, "bond_order": 0.29}]}, "the products' complex"], "barrier_at_25_C_kJ_per_mol": {"ωB97M-V": 73.8, "PBE0-D3(BJ)": 76.6, "r²SCAN-D4": 69.3, "LC-ωPBE-D3(BJ)": 70.0, "CCSD(T)": 96.9, "ωB97M-V in C-PCM": 88.7}}, "other_minima": [{"point": "intermediate 2", "what": "an adduct", "molecules": "Si₄H₉F₂⁻ + H₃O⁺ + 3 H₂O", "free_energy_at_25_C_kJ_per_mol": {"ωB97M-V": 33.4, "PBE0-D3(BJ)": 38.2, "r²SCAN-D4": 30.2, "LC-ωPBE-D3(BJ)": 35.0, "CCSD(T)": 52.3, "ωB97M-V in C-PCM": 50.8}, "energy_without_thermal_terms_by_ωB97M-V_kJ_per_mol": -31.9, "centre": "Si2", "centre's_charge": 0.57, "centre's_neighbours": [{"atoms": "Si2–F5", "group": "F, which leaves", "length_ang": 1.705, "bond_order": 0.5, "charge": -0.64, "hydrogen_bonds_accepted": 0}, {"atoms": "Si2–Si1", "group": "SiH₃", "length_ang": 2.343, "bond_order": 0.97, "charge": 0.38, "angle_from_the_leaving_atom": 101}, {"atoms": "Si2–Si3", "group": "SiH₃", "length_ang": 2.343, "bond_order": 0.97, "charge": 0.39, "angle_from_the_leaving_atom": 101}, {"atoms": "Si2–Si4", "group": "SiH₃", "length_ang": 2.343, "bond_order": 0.97, "charge": 0.39, "angle_from_the_leaving_atom": 101}, {"atoms": "Si2–F7", "group": "F", "length_ang": 2.247, "bond_order": 0.17, "charge": -0.65, "hydrogen_bonds_accepted": 2, "angle_from_the_leaving_atom": 180}]}], "net_reaction": {"about": "That bond's reaction with the neutral reagent, between separate molecules in the continuum with no explicit water, each at 1 mol/L but for water, which is pure. Against eight measured equilibria, ωB97M-V's net reactions are 28 kJ/mol (109%) too favourable for the four in which HF replaces a borate's OH, and 6 (47%) off on average for the rest. Against the NBS tables (Wagman et al., J. Phys. Chem. Ref. Data 11, Suppl. 2, 1982), ωB97M-V in SMD hydrates a lone HF 14 kJ/mol (43%) too weakly, and a water 4 kJ/mol (16%) too strongly, which by itself makes the side with HF too high.", "smiles": "F[Si]([SiH3])([SiH3])[SiH3] + O >> F + O[Si]([SiH3])([SiH3])[SiH3]", "free_energy_at_25_C_kJ_per_mol": {"ωB97M-V": 31.5, "PBE0-D3(BJ)": 28.7, "r²SCAN-D4": 32.1, "LC-ωPBE-D3(BJ)": 29.7, "CCSD(T)": 30.8, "ωB97M-V in C-PCM": 28.6}, "energy_without_thermal_terms_by_ωB97M-V_kJ_per_mol": 39.8}, "other_saddles_or_held_points": {"about": "These are the structures' own B3LYP-D4 energies, with no thermal terms, above the reactants' complex. None is on the paths above.", "list": [{"between": ["the reactants' complex", "intermediate 2"], "is_a_saddle": true, "energy_kJ_per_mol": 8.6, "changing_bonds_ang": ["Si–F 2.35", "O–H 1.18", "O–H 1.24"]}, {"between": ["the reactants' complex", "an adduct"], "is_a_saddle": true, "energy_kJ_per_mol": 48.3, "changing_bonds_ang": ["Si–F 2.01", "Si–O 1.87", "O–H 1.28", "O–H 1.15"]}]}, "starts_in_the_search": 9337, "series": ["Si–F, with H or SiH₃ on the centre, in which what changes is the number of SiH₃ groups on the centre", "Si(SiH₃)₃–F with each etchant"], "structures_ang": {"the separate cluster": ["F -0.665 1.652 -1.387", "Si -0.177 0.442 -0.370", "Si -0.262 -1.583 -1.567", "Si 2.020 0.928 0.317", "Si -1.659 0.408 1.457", "H 0.639 -1.534 -2.748", "H 0.185 -2.668 -0.656", "H -1.647 -1.870 -2.024", "H 2.937 0.975 -0.852", "H 2.462 -0.149 1.241", "H 2.073 2.232 1.028", "H -1.228 -0.676 2.378", "H -1.630 1.705 2.182", "H -3.047 0.138 1.001"], "the reactants' complex": ["Si -0.174 -2.822 1.474", "Si 1.379 -1.052 1.463", "Si 0.936 0.646 3.032", "Si 1.909 -0.260 -0.692", "F 2.805 -1.753 1.985", "O -1.042 0.072 0.626", "F -0.830 2.884 -2.624", "O -1.815 -0.980 -1.783", "O -0.784 0.679 -3.574", "O -0.960 2.713 0.103", "H -1.383 -2.473 2.264", "H -0.597 -3.163 0.091", "H 0.449 -4.030 2.082", "H 0.929 1.982 2.382", "H 1.993 0.649 4.081", "H -0.376 0.434 3.695", "H 1.369 -1.163 -1.742", "H 1.383 1.106 -0.925", "H 3.390 -0.224 -0.834", "H -1.766 -0.038 1.262", "H -1.010 1.050 0.442", "H -1.555 -0.629 -0.894", "H -1.426 -1.868 -1.821", "H -1.144 0.018 -2.908", "H 0.129 0.405 -3.754", "H -0.796 1.933 -3.030", "H -0.880 2.822 -0.869", "H -0.132 3.064 0.466"], "held point 1": ["Si 2.070 1.987 0.631", "Si 1.193 0.751 -1.170", "Si -1.151 0.949 -1.317", "Si 2.003 -1.464 -1.277", "F 1.782 1.500 -2.559", "O -1.426 0.520 2.767", "F 3.820 1.272 -4.137", "O 0.236 -1.522 1.677", "O -3.504 -0.909 1.568", "O -1.875 -2.645 0.183", "H 3.555 1.954 0.602", "H 1.586 1.385 1.898", "H 1.613 3.399 0.552", "H -1.754 -0.245 -1.962", "H -1.468 2.156 -2.125", "H -1.716 1.111 0.044", "H 2.765 -1.587 -2.550", "H 2.917 -1.755 -0.145", "H 0.888 -2.441 -1.290", "H -1.450 0.670 3.725", "H -1.247 1.391 2.377", "H 3.080 1.342 -3.549", "H -0.265 -0.794 2.095", "H -0.429 -1.962 1.103", "H -4.019 -0.306 1.010", "H -2.832 -0.338 2.004", "H -2.528 -2.029 0.597", "H -1.846 -2.391 -0.752"], "intermediate 1": ["Si 2.196 1.551 0.840", "Si 1.054 0.520 -0.933", "Si -1.204 1.048 -1.283", "Si 1.811 -1.620 -1.538", "F 1.735 1.432 -2.263", "O -1.466 0.638 2.619", "F 4.060 1.718 -3.150", "O 0.177 -0.706 0.863", "O -3.480 -0.983 1.539", "O -1.644 -2.645 0.360", "H 3.011 2.694 0.346", "H 3.106 0.581 1.504", "H 1.242 2.063 1.859", "H -1.770 1.731 -0.091", "H -1.994 -0.185 -1.535", "H -1.361 1.952 -2.455", "H 2.723 -2.162 -0.497", "H 0.672 -2.561 -1.694", "H 2.552 -1.564 -2.827", "H -1.529 1.587 2.424", "H -1.302 0.584 3.574", "H 3.177 1.598 -2.798", "H -0.325 -0.192 1.539", "H -0.429 -1.463 0.639", "H -3.974 -0.455 0.893", "H -2.840 -0.354 1.943", "H -2.395 -2.107 0.716", "H -1.803 -2.701 -0.595"], "saddle 1": ["Si 0.902 -0.202 -1.943", "Si 1.197 -0.027 0.376", "Si -0.483 -0.350 1.983", "Si 3.340 -0.618 1.115", "F 1.007 -2.186 0.221", "O -2.651 1.392 -0.463", "F -0.984 -3.153 -0.528", "O 1.312 1.789 0.406", "O -2.862 -1.217 -1.244", "O -0.625 2.969 -0.443", "H 2.038 -0.979 -2.509", "H -0.354 -0.896 -2.316", "H 0.898 1.136 -2.596", "H 0.068 -1.157 3.106", "H -1.672 -1.065 1.458", "H -0.941 0.950 2.549", "H 3.262 -1.536 2.283", "H 4.133 0.575 1.527", "H 4.094 -1.311 0.035", "H -2.645 0.435 -0.729", "H -3.094 1.416 0.400", "H -0.106 -2.739 -0.197", "H 0.312 2.431 -0.036", "H 1.605 2.203 1.234", "H -3.697 -1.555 -0.885", "H -2.189 -1.877 -0.973", "H -1.413 2.314 -0.476", "H -0.450 3.258 -1.356"], "the products' complex": ["Si 0.260 -2.981 1.082", "Si -0.042 -1.295 -0.525", "Si 1.898 0.029 -0.712", "Si -0.506 -2.274 -2.615", "F -2.173 1.347 -1.878", "O -0.856 1.376 2.024", "F -0.085 3.312 0.927", "O -0.786 3.276 -1.590", "O -1.341 -0.356 -0.003", "O 1.174 0.378 3.464", "H 0.495 -2.403 2.432", "H 1.442 -3.798 0.702", "H -0.933 -3.866 1.150", "H 2.317 0.573 0.607", "H 1.659 1.170 -1.636", "H 3.010 -0.797 -1.255", "H -1.753 -3.083 -2.556", "H 0.623 -3.164 -2.993", "H -0.666 -1.237 -3.669", "H -0.112 0.985 2.564", "H -1.587 2.198 -1.761", "H -1.073 0.704 1.325", "H 1.959 0.375 2.892", "H -0.513 3.331 -0.633", "H -1.720 0.262 -0.674", "H -1.272 4.095 -1.779", "H -0.437 2.401 1.445", "H 1.020 -0.559 3.665"], "saddle 2": ["Si 0.840 1.528 -1.292", "Si 1.006 0.200 0.642", "Si 3.124 0.158 1.651", "Si -0.586 -1.283 1.535", "F 1.602 -1.285 -0.413", "O 0.096 -2.236 -2.170", "F -1.848 2.309 1.259", "O 0.394 1.727 1.644", "O -1.863 -0.770 -2.389", "O -2.973 0.584 -0.392", "H 1.068 0.754 -2.540", "H -0.469 2.221 -1.409", "H 1.889 2.584 -1.218", "H 4.176 0.512 0.657", "H 3.240 1.112 2.789", "H 3.436 -1.204 2.163", "H -1.585 -0.624 2.419", "H -1.318 -2.034 0.482", "H 0.137 -2.293 2.360", "H 0.732 -1.882 -1.453", "H -0.211 -3.114 -1.884", "H -2.537 1.228 0.225", "H 0.564 1.721 2.600", "H -0.718 2.032 1.480", "H -0.771 -1.573 -2.235", "H -2.203 -0.261 -1.595", "H -3.502 0.004 0.176", "H -1.720 -0.117 -3.092"], "intermediate 2": ["Si 0.297 -0.161 -2.025", "Si -1.734 -0.854 -1.085", "Si -3.160 0.828 -0.293", "Si -1.678 -2.820 0.189", "F -2.581 -1.379 -2.468", "O 3.537 0.235 0.730", "F -0.618 -0.157 0.736", "O 0.178 2.208 1.315", "O 2.419 2.428 0.269", "O 1.553 -1.185 1.795", "H 1.442 -0.910 -1.443", "H 0.533 1.289 -1.788", "H 0.329 -0.377 -3.501", "H -2.463 2.142 -0.241", "H -3.641 0.517 1.080", "H -4.362 0.997 -1.160", "H -2.372 -3.948 -0.496", "H -2.341 -2.623 1.506", "H -0.278 -3.253 0.446", "H 3.817 -0.195 -0.094", "H 1.573 -2.127 1.570", "H 2.304 2.532 -0.692", "H -0.455 2.845 0.949", "H 2.907 1.503 0.429", "H 1.439 2.356 0.699", "H 2.819 -0.352 1.109", "H -0.179 1.299 1.079", "H 0.714 -0.841 1.387"]}, "run_times": ["search by a learned potential (OrbMol-v2) plus a model of solvation (28 atoms): 557 s on 32 vCPUs (Intel Xeon).", "convergence of saddles, with the descents to their ends, by B3LYP-D4 in C-PCM water, in PySCF, 10 runs (28 atoms): 106 to 2,178 s each on 8 vCPUs (AMD EPYC).", "relaxation of the lowest candidates by B3LYP-D4 in C-PCM water, in PySCF, 6 runs (28 atoms): 122 to 563 s each on 8 vCPUs (AMD EPYC).", "vibrations by B3LYP-D4 in C-PCM water, in PySCF, 9 runs (28 atoms): 428 to 654 s each on 32 vCPUs (AMD EPYC, Intel Xeon).", "def2-TZVPD single points in PySCF, in four functionals in SMD water, and in ωB97M-V also in C-PCM and a vacuum, 16 runs (2 to 28 atoms): 11 to 986 s each on 4 vCPUs (AMD EPYC).", "search by a learned potential (OrbMol-v2) plus a model of solvation, 4 runs (14 to 15 atoms): 19 to 386 s each on 16 vCPUs (AMD EPYC, Intel Xeon).", "relaxation of the lowest candidates by B3LYP-D4 in C-PCM water, in PySCF, 6 runs (2 to 15 atoms): 12 to 144 s each on 4 vCPUs (AMD EPYC).", "vibrations by B3LYP-D4 in C-PCM water, in PySCF, 2 runs (14 to 15 atoms): 125 to 146 s each on 16 vCPUs (AMD EPYC).", "vibrations by B3LYP-D4 in C-PCM water, in PySCF, 4 runs (2 to 14 atoms): 7 to 233 s each on 4 vCPUs (AMD EPYC).", "search by a learned potential (OrbMol-v2) plus a model of solvation, 2 runs (2 to 3 atoms): 10 to 11 s each on 4 vCPUs (AMD EPYC)."]}